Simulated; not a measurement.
{"formula": "GeNb2Se6", "space_group": "C2/m", "property": "electric field gradients and quadrupole couplings", "method": {"name": "r²SCAN+rVV10", "program": "dft", "known_error": "In our tests on 74 crystals, 83 quadrupole couplings of various elements lay typically 10% from the measured ones, and within 25% four times in five, though small ones can be far off."}, "notes": ["The gradients are for atoms at rest. Vzz is the tensor's principal value of largest size. A coupling is the size of eQVzz/h, for the isotope's tabulated quadrupole moment Q (Stone, IAEA, INDC(NDS)-0833, 2021). A site's number counts its element's sites in the structure's order."], "caution": "Some of these results are doubtful; see the notes after them.", "values": {"sites": {"Ge": {"Vzz_1e21_V_per_m2": 1.93, "asymmetry": 0.29, "isotope": "73Ge", "quadrupole_coupling_size_MHz": 9.14, "highest_NQR_line_MHz": 1.51}, "Nb": {"Vzz_1e21_V_per_m2": -4.38, "asymmetry": 0.68, "Vzz_axis": "along b", "isotope": "93Nb", "quadrupole_coupling_size_MHz": 33.9, "highest_NQR_line_MHz": 5.43}, "Se1": {"Vzz_1e21_V_per_m2": -13.4, "asymmetry": 0.56}, "Se2": {"Vzz_1e21_V_per_m2": 10.6, "asymmetry": 0.23}, "Se3": {"Vzz_1e21_V_per_m2": -3.53, "asymmetry": 0.19}}}, "structure": {"cell": {"a": 12.516, "b": 3.356, "c": 10.666, "beta": 112.45}, "sites": [["Ge", "2a", 0, 0, 0], ["Nb", "4i", 0.3113, 0, 0.7017], ["Se", "4i", 0.018, 0, 0.257], ["Se", "4i", 0.2284, 0, 0.1352], ["Se", "4i", 0.3415, 0, 0.4574]], "relaxed_in": "r²SCAN+rVV10", "starting_structure": "a calculated one from the Alexandria database"}, "ground_state": {"method": "r²SCAN+rVV10", "program": "dft", "energy_above_hull_meV_per_atom": 122, "magnetic_order": "none"}, "notes_on_the_results": {"notes": ["By Löwdin's projections, Nb's d orbitals hold 3.98 electrons, and dxy + dx²−y² − (dxz + dyz)/2 − dz² is −0.12, with z along the axis of Vzz. These counts move charge from anions to cations, so they compare only between sites with like neighbours, and to about 0.03 electron. A positive imbalance makes Vzz more positive, but uneven p orbitals, which aren't counted, often outweigh it.", "At Ge, Se1, Se2 and Se3, a coarser mesh of k-points may change the gradient by up to a quarter, or by 0.04 × 10²¹ V/m² where it is small."]}, "run_times": {"this_property": ["r²SCAN+rVV10 single point with electric field gradients, 2 runs (9 atoms): 11 s (960 k-points) and 36 s (2,100 k-points) on 16 vCPUs.", "r²SCAN+rVV10 single point (9 atoms, 432 k-points): 18 s on 16 vCPUs (Intel Xeon).", "Together these used 17 vCPU-minutes."]}}